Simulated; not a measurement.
{"property": "formation energy and charge levels of a defect in a 2D semiconductor or insulator", "host": "monolayer TiS₃ (ZrSe₃ type)", "formula": "TiS3", "defect": "F on an outer site of S", "symbol": "F_S", "series": ["Atoms on an outer site of S, in monolayer TiS₃, with what is put in changing", "Monolayers with F on the site of an anion, with the host changing"], "method": "Plane-wave PAW DFT in our DFT code, on a free-standing monolayer that repeats only in its plane, with no symmetry and no vibrations. r²SCAN+rVV10 made 79 rough relaxations in a cell of 64 sites at one k-point, from different sites, remade bonds, random moves and net spins, and from the lowest neutral shapes among 120 relaxations in a learned potential. The search had no starts from the learned potential PET-MAD. In 3,051 other cases its starts gave a neutral form over 0.1 eV (4% of a typical gap) below the other first starts' in 1.0%, and such a form of another defect in 2.4%. That test covered only neutral states. r²SCAN+rVV10 relaxed the lowest few at each charge in the main cell of 192 sites at Γ, and HSE06, which has no dispersion here, relaxed the lowest few of those, and each charge's shape at the next. r²SCAN+rVV10 also tried HSE06's lowest. rev-vdW-DF2 relaxed only r²SCAN+rVV10's lowest, or failing that HSE06's. Each of these three functionals has its own lattice, which is held. Forces were brought under 0.025 eV/Å. The charges from −2 to +2 were tried. The screened hybrid is a single point on HSE06's structure. It is r²SCAN with a share of exact exchange that follows the sheet's calculated screening, from 8% at short range to 100% at long range. Spin–orbit coupling is only in the values that name it, which are single points with any moment along the normal. Each listed charge's lowest state in the main cell was tested by our DFT code's search for lower electronic states. A charged cell is corrected to a lone defect by our own form of the dielectric-slab correction (after Komsa and others, Phys. Rev. X 4, 031044), with r²SCAN+rVV10's static polarisabilities and the far atoms' potentials.", "lab_check_and_known_error": "This kind missed its lab check for levels, sites and ionisation energies, and passed it for the type of doping. The levels were measured by tunnelling in Mo and W dichalcogenides on substrates, while these sheets are free, and are themselves uncertain by 0.1 to 0.35 eV. With spin–orbit shifts added, HSE06's one-electron levels missed 21 measured depths by 0.30 eV on average (14% of the gap, against a mark of 10%), mostly by being shallower, and ordered 87% of clearly different pairs rightly. Its charge transition levels missed 12 by 0.29 eV (15%), the screened hybrid's by 0.27 (14%), and both ordered only 55% rightly. HSE06 had the measured type of doping in 24 of 26 cases, and the site, shape or spin in 10 of 14, some of them measured on thicker crystals, and two hosts' ionisation energies missed by 3% on average. Before doubtful measurements were set aside those were 25 of 29, 10 of 15 and, for three hosts, 6%. No formation energy was checked against a measurement. In r²SCAN+rVV10, and mostly in Mo and W dichalcogenides, a cell about twice as large moved formation energies and levels by 0.02 eV on average (under 1% of the mean energy or gap), though a shallow carrier's can move by 0.2. In that functional VASP repeated 49 formation energies to 0.02 eV on average (0.7% of their mean size), and 99 levels to under 0.01 eV (0.3% of the gap). In 59 cases from across this kind, a search with three times the starts found an HSE06 state that was over 0.1 eV lower (4% of a typical gap) at 10 of 195 charges, by up to 0.85 eV, though at none in a Mo or W dichalcogenide.", "definitions": "A defect counts as named while its guests stay near their sites and no other atom leaves its own by most of a bond. Other defects of the same atoms, such as swaps, weren't searched in full. Charge transition levels are thermodynamic, between the lowest shapes and spins found at each charge, and include the weakly screened energy of charging a sheet in vacuum. Of the band gaps, only the screened hybrid's and G₀W₀'s have that energy too, so a level just beyond another method's edge (a negative depth) can be inside a free sheet's gap. The screened hybrid's depths can be a few tenths of an eV too large, as its gap is mostly wider than G₀W₀'s and lacks spin–orbit coupling. A substrate or a dielectric would narrow the gap, and make donors and acceptors shallower. A carrier spreads over the cell if its mean weight on the outer half of the atoms is over 60% of that on all. A charge that is only such a carrier isn't counted, and a method that doesn't hold a charge has no value for its levels. A defect that is positive at mid-gap acts as a donor, and one that is negative as an acceptor, while a neutral one may still be a deep trap. There two charges are given where a level lies within 0.1 eV, and a neutral defect's spread carrier counts as given up. The screening length is 2π times the in-plane polarisability. One-electron levels are Kohn–Sham eigenvalues above that method's valence band, aligned by the far atoms with no charge correction. They're among the ten bands on either side of the last filled one, less those that spread over the cell. Without spin or spin–orbit coupling each holds two electrons. HSE06's solid reservoirs have r²SCAN+rVV10's cells, which are scaled to its own minimum unless they hold layers, chains or molecules. In a limit that is rich in one of the host's elements, the monolayer sets the other's, and no further compound is considered. A method in which the monolayer is unstable against its elements has no such limits. Heights count from the bent sheet, and nearest atoms are in Å from the defect's middle, with z along the normal. Moments are Hirshfeld's. A small v is a vacancy.", "notes": ["F_S(0) is counted, in r²SCAN+rVV10 and the runs that start from it, with another shape. There: One F lies 0.69 Å inwards and 0.12 Å sideways from a site of S, with 2 Ti at 2.06 Å. From it, that site's other neighbours are 1 S at 2.53 Å.", "At the charge +2, r²SCAN+rVV10 didn't hold a further hole at the defect.", "At the charge -2, r²SCAN+rVV10 didn't hold a further electron at the defect."], "host_values": {"lattice_constants_Å": {"HSE06": [3.395, 5.007], "r²SCAN+rVV10": [3.401, 5.007], "rev-vdW-DF2": [3.396, 4.993]}, "bonds_in_HSE06_Å": {"S–S": [2.03], "Ti–S": [2.44, 2.47, 2.66]}, "band_gap_eV": {"HSE06": 1.09, "screened hybrid": 1.51, "r²SCAN+rVV10": 0.52, "rev-vdW-DF2": 0.3, "r²SCAN+rVV10 with spin–orbit coupling": 0.52, "G₀W₀ from r²SCAN, on HSE06's structure": 1.37}, "valence_band_from_the_vacuum_eV": {"HSE06": -5.76, "screened hybrid": -6.03, "r²SCAN+rVV10": -5.59, "rev-vdW-DF2": -5.58, "r²SCAN+rVV10 with spin–orbit coupling": -5.59}, "static_screening_length_in_r²SCAN+rVV10_Å": 69.6, "formation_energy_eV_per_formula_unit": {"HSE06": -4.48, "r²SCAN+rVV10": -4.47, "rev-vdW-DF2": -4.16}}, "formation_energy_when_neutral_eV": {"caution": "Some of these results are doubtful; see the notes after them.", "from F₂ gas and α-S": {"HSE06": -1.41, "r²SCAN+rVV10": -1.9, "rev-vdW-DF2": -2.0}, "on the two limits": "They are lower bounds, since a guest's own compounds with the host's elements may form first, which can raise them by several eV.", "Ti-rich, with F from F₂ gas": {"HSE06": -2.9, "r²SCAN+rVV10": -3.39, "rev-vdW-DF2": -3.39}, "S-rich, with F from F₂ gas": {"HSE06": -1.41, "r²SCAN+rVV10": -1.9, "rev-vdW-DF2": -2.0}, "notes_on_the_results": {"caution": ["The defect overlaps its images, so this value depends on the cell's size. In r²SCAN+rVV10 it moves by +0.28 eV from Γ to the zone's boundary. In r²SCAN+rVV10 and rev-vdW-DF2 a carrier spreads over the cell, unlike in HSE06. At the charge 0, r²SCAN+rVV10 has another shape or spin than HSE06, and rev-vdW-DF2 starts from that."]}}, "charge_with_the_Fermi_level_at_mid_gap": {"HSE06": "+1 or -1", "screened hybrid": "+1 or -1", "r²SCAN+rVV10": "+1 or -1", "rev-vdW-DF2": "-1"}, "charges_stable_within_the_gap": {"HSE06": [1, -1], "screened hybrid": [1, -1]}, "charge_transition_levels": [{"transition": "(+1/0)", "caution": "Some of these results are doubtful; see the notes after them.", "from_the_vacuum_eV": {"HSE06": -5.12, "screened hybrid": -5.18, "r²SCAN+rVV10": -5.53, "rev-vdW-DF2": -5.84, "r²SCAN+rVV10 with spin–orbit coupling": -5.53}, "above_the_valence_band_eV": {"HSE06": 0.65, "screened hybrid": 0.85, "r²SCAN+rVV10": 0.06, "rev-vdW-DF2": -0.26, "r²SCAN+rVV10 with spin–orbit coupling": 0.05}, "below_the_conduction_band_eV": {"HSE06": 0.45, "screened hybrid": 0.66, "r²SCAN+rVV10": 0.46, "rev-vdW-DF2": 0.56, "r²SCAN+rVV10 with spin–orbit coupling": 0.47}, "notes_on_the_results": {"caution": ["The defect overlaps its images, so this value depends on the cell's size. In r²SCAN+rVV10 it moves by +0.21 eV from Γ to the zone's boundary. In r²SCAN+rVV10, rev-vdW-DF2 and r²SCAN+rVV10 with spin–orbit coupling a carrier spreads over the cell, unlike in HSE06. At the charge 0, r²SCAN+rVV10 has another shape or spin than HSE06, and rev-vdW-DF2 starts from that. In HSE06 the charge 0 is never the lowest (negative U)."]}}, {"transition": "(0/-1)", "caution": "Some of these results are doubtful; see the notes after them.", "from_the_vacuum_eV": {"HSE06": -5.32, "screened hybrid": -5.49, "r²SCAN+rVV10": -5.3, "rev-vdW-DF2": -5.3, "r²SCAN+rVV10 with spin–orbit coupling": -5.3}, "above_the_valence_band_eV": {"HSE06": 0.44, "screened hybrid": 0.53, "r²SCAN+rVV10": 0.29, "rev-vdW-DF2": 0.28, "r²SCAN+rVV10 with spin–orbit coupling": 0.29}, "below_the_conduction_band_eV": {"HSE06": 0.65, "screened hybrid": 0.97, "r²SCAN+rVV10": 0.23, "rev-vdW-DF2": 0.02, "r²SCAN+rVV10 with spin–orbit coupling": 0.23}, "notes_on_the_results": {"caution": ["The defect overlaps its images, so this value depends on the cell's size. In r²SCAN+rVV10 it moves by -0.21 eV from Γ to the zone's boundary. In r²SCAN+rVV10, rev-vdW-DF2 and r²SCAN+rVV10 with spin–orbit coupling a carrier spreads over the cell, unlike in HSE06. At the charge 0, r²SCAN+rVV10 has another shape or spin than HSE06, and rev-vdW-DF2 starts from that. In HSE06 the charge 0 is never the lowest (negative U)."]}}, {"transition": "(+1/-1)", "from_the_vacuum_eV": {"HSE06": -5.22, "screened hybrid": -5.34, "r²SCAN+rVV10": -5.42, "rev-vdW-DF2": -5.57, "r²SCAN+rVV10 with spin–orbit coupling": -5.42}, "above_the_valence_band_eV": {"HSE06": 0.54, "screened hybrid": 0.69, "r²SCAN+rVV10": 0.17, "rev-vdW-DF2": 0.01, "r²SCAN+rVV10 with spin–orbit coupling": 0.17}, "below_the_conduction_band_eV": {"HSE06": 0.55, "screened hybrid": 0.82, "r²SCAN+rVV10": 0.35, "rev-vdW-DF2": 0.29, "r²SCAN+rVV10 with spin–orbit coupling": 0.35}}], "agreement_of_the_methods": "HSE06, r²SCAN+rVV10 and rev-vdW-DF2 agree on the sign of the formation energy from the elements, and span 0.59 eV, or 30% of the largest. HSE06, screened hybrid, r²SCAN+rVV10 and rev-vdW-DF2 agree on its charge at mid-gap, though a level lies close to there. From the vacuum, the 4 functionals' (+1/0) levels span 0.72 eV, or 66% of HSE06's gap. From the vacuum, the 4 functionals' (0/-1) levels span 0.19 eV, or 17% of HSE06's gap. From the vacuum, the 4 functionals' (+1/-1) levels span 0.35 eV, or 32% of HSE06's gap.", "states": [{"charge": 1, "method": "HSE06", "net_spin_μB": 0, "structure": "One S lies 0.73 Å outwards and 1.27 Å sideways from a site of S, with 1 S at 2.01 Å and 1 Ti at 2.39 Å. From it, that site's other neighbours are 1 Ti at 4.07 Å. One F lies 0.62 Å inwards and 0.53 Å sideways from a site of S, with 2 Ti at 1.93 and 2.16 Å. Those two sites are 2.02 Å apart, in one plane of atoms. Of the host's atoms, these have drawn apart: S–Ti from 2.47 to 3.08 Å.", "Bader_charges_e": ["S -0.29", "F -0.76"], "one_electron_levels_in_the_gap_eV": {"HSE06": [], "r²SCAN+rVV10 with spin–orbit coupling": []}, "charge_correction_eV": 0.69, "nearest_atoms": ["S 0.94 -0.57 3.54", "F -0.61 1.07 2.16", "Ti -2.14 0.55 1.11", "S 2.92 -0.57 3.18", "Ti 1.31 0.44 1.40", "S -0.29 0.47 -0.51", "S -0.36 4.39 2.76", "S -0.33 -3.47 2.83", "S -2.06 3.00 0.36", "S 3.20 1.42 2.76", "S -3.71 1.55 2.71", "S 1.34 2.95 0.45", "S -2.00 -1.95 0.44", "S 1.36 -1.98 0.46", "S -3.58 -0.47 2.73", "S 3.08 -3.48 2.81"], "next_states_found": [{"higher_by_eV": {"HSE06": 0.24}, "net_spin_μB": 0, "structure": "One S lies 0.71 Å inwards and 0.75 Å sideways from a site of S, with 1 S at 2.07 Å and 2 Ti at 2.36 and 2.73 Å. One F lies 0.56 Å inwards and 0.10 Å sideways from a site of S, with 2 Ti at 2.02 and 2.16 Å. Those two sites are 2.02 Å apart, in one plane of atoms."}]}, {"charge": 0, "method": "HSE06", "net_spin_μB": 1, "structure": "One S lies 0.73 Å outwards and 1.24 Å sideways from a site of S, with 1 S at 2.01 Å and 1 Ti at 2.41 Å. From it, that site's other neighbours are 1 Ti at 4.06 Å. One F lies 0.62 Å inwards and 0.51 Å sideways from a site of S, with 2 Ti at 1.93 and 2.17 Å. Those two sites are 2.03 Å apart, in one plane of atoms. Of the host's atoms, these have drawn apart: S–Ti from 2.47 to 3.14 Å.", "largest_moments_μB": ["Ti 0.56", "Ti 0.24", "Ti 0.08"], "Bader_charges_e": ["S -0.32", "F -0.76"], "one_electron_levels_in_the_gap_eV": {"HSE06": [], "r²SCAN+rVV10 with spin–orbit coupling": []}, "nearest_atoms": ["S 0.91 -0.58 3.56", "F -0.60 1.09 2.17", "Ti -2.13 0.56 1.13", "S 2.88 -0.58 3.14", "Ti 1.33 0.44 1.41", "S -0.28 0.47 -0.50", "S -0.34 4.38 2.76", "S -0.31 -3.48 2.84", "S -2.05 3.01 0.36", "S 3.18 1.41 2.77", "S 1.36 2.95 0.46", "S -3.71 1.54 2.72", "S -3.55 -0.47 2.74", "S -1.99 -1.95 0.44", "S 1.37 -1.99 0.47", "S 3.10 -3.49 2.82"], "next_states_found": [{"higher_by_eV": {"HSE06": 0.09}, "net_spin_μB": 1, "structure": "One F lies 0.68 Å inwards and 0.14 Å sideways from a site of S, with 2 Ti at 2.06 Å. From it, that site's other neighbours are 1 S at 2.53 Å."}]}, {"charge": -1, "method": "HSE06", "net_spin_μB": 0, "structure": "One F lies 0.64 Å inwards from a site of S, with 2 Ti at 2.06 Å. From it, that site's other neighbours are 1 S at 2.46 Å. Of the host's atoms, these have drawn together: S–S from 2.98 to 2.17 Å. Of the host's atoms, these have drawn apart: S–S from 2.03 to 2.48 Å.", "Bader_charges_e": ["F -0.76"], "one_electron_levels_in_the_gap_eV": {"HSE06": [], "r²SCAN+rVV10 with spin–orbit coupling": []}, "charge_correction_eV": 0.72, "nearest_atoms": ["F 0.00 0.00 2.13", "Ti 1.58 -1.04 1.31", "Ti -1.58 -1.04 1.31", "S 0.00 -2.39 2.68", "S 0.00 -1.02 -0.54", "S 0.00 2.91 2.73", "S -1.69 1.53 0.37", "S 1.69 1.53 0.37", "S -3.22 0.02 2.80", "S 3.22 0.02 2.80"]}], "lowest_neutral_shapes_of_the_search": [{"method": "r²SCAN+rVV10, roughly, in the small cell", "above_the_lowest_eV": 0.0, "net_spin_μB": 1, "structure": "One F lies 0.64 Å inwards and 0.13 Å sideways from a site of S, with 2 Ti at 2.08 and 2.11 Å. From it, that site's other neighbours are 1 S at 2.47 Å."}, {"method": "r²SCAN+rVV10, roughly, in the small cell", "above_the_lowest_eV": 0.04, "net_spin_μB": 1, "structure": "One F lies 0.62 Å inwards and 0.11 Å sideways from a site of S, with 2 Ti at 2.06 Å. From it, that site's other neighbours are 1 S at 2.45 Å. Of the host's atoms, these have drawn together: S–S from 2.97 to 2.15 Å."}, {"method": "r²SCAN+rVV10, roughly, in the small cell", "above_the_lowest_eV": 0.13, "net_spin_μB": 1, "structure": "One S lies 0.69 Å outwards and 1.27 Å sideways from a site of S, with 1 S at 2.03 Å and 1 Ti at 2.41 Å. From it, that site's other neighbours are 1 Ti at 4.09 Å. One F lies 0.65 Å inwards and 0.50 Å sideways from a site of S, with 2 Ti at 1.97 and 2.11 Å. Those two sites are 2.04 Å apart, in one plane of atoms. Of the host's atoms, these have drawn apart: S–Ti from 2.49 to 3.10 Å."}, {"method": "r²SCAN+rVV10, roughly, in the small cell", "above_the_lowest_eV": 0.96, "net_spin_μB": 1, "structure": "One F lies 1.19 Å outwards and 0.11 Å sideways from a site of S, with 1 S at 1.70 Å. From it, that site's other neighbours are 2 Ti at 3.49 Å."}], "run_times": ["r²SCAN+rVV10 single point in our DFT code (64 atoms): 19 s on 4 vCPUs (AMD EPYC).", "r²SCAN+rVV10 rough relaxations of the search, up to eight in turn, in our DFT code, 15 runs (64 atoms): 151 to 1,845 s each on 4 vCPUs (AMD EPYC 9755).", "relaxations with a learned potential, and not DFT (64 atoms): 6 s on one shared H100.", "r²SCAN+rVV10 single point in our DFT code, 5 runs (192 atoms): 86 to 393 s each on 16 vCPUs (AMD EPYC, AMD EPYC 9755, AMD EPYC 9R45).", "r²SCAN+rVV10 relaxation in our DFT code, 9 runs (192 atoms): 243 to 1,753 s each on 16 vCPUs (AMD EPYC 9755, Intel Xeon Platinum 8375C, Intel Xeon Platinum 8488C).", "HSE06 single point in our DFT code (192 atoms): 16 s on one H200.", "HSE06 relaxation in our DFT code, 8 runs (192 atoms): 20 to 49 s each on one H100.", "r²SCAN+rVV10 relaxation in our DFT code, in which at least one calculation stopped for want of memory (192 atoms): 495 s on 16 vCPUs (AMD EPYC 9755).", "r²SCAN+rVV10 relaxation in our DFT code (192 atoms): 25 s on one H100.", "HSE06 search for a lower electronic state in our DFT code, 4 runs (192 atoms): 72 to 88 s each on one H100.", "r²SCAN+rVV10 search for a lower electronic state in our DFT code, in which at least one calculation stopped for want of memory, 2 runs (192 atoms): 545 to 594 s each on 16 vCPUs (AMD EPYC 9755).", "r²SCAN+rVV10 search for a lower electronic state in our DFT code, 2 runs (192 atoms): 31 to 38 s each on one H100.", "screened hybrid single point in our DFT code (192 atoms): 53 s on one H100.", "screened hybrid single point with a search for a lower electronic state in our DFT code, 3 runs (192 atoms): 74 to 199 s each on one H100.", "rev-vdW-DF2 single point in our DFT code (192 atoms): 164 s on 16 vCPUs (AMD EPYC 9755).", "rev-vdW-DF2 relaxation with a search for a lower electronic state in our DFT code, 3 runs (192 atoms): 271 to 1,223 s each on 16 vCPUs (AMD EPYC 9755).", "r²SCAN+rVV10 spin–orbit single point in our DFT code (192 atoms): 19 s on one H100.", "r²SCAN+rVV10 spin–orbit single point with a search for a lower electronic state in our DFT code, 3 runs (192 atoms): 33 to 99 s each on one H100.", "r²SCAN+rVV10 search for a lower electronic state in our DFT code (192 atoms): 1,362 s on 16 vCPUs (AMD EPYC 9755)."]}